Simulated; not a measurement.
{"formula": "PdPt2Au", "space_group": "R-3m", "property": "plasma frequency and Fermi velocity", "method": {"name": "r²SCAN", "program": "The DFT code and BoltzTraP2 26.3.1", "known_error": "In our tests on 28 metals, its plasma frequencies missed the measured ones by 13% in the median and were mostly too high, most of all in the magnets Fe and FeSn, at 1.7 and 2.6 times the measured."}, "notes": ["BoltzTraP2 interpolated the bands from 1064 irreducible k-points. The sums over the Fermi surface are at 300 K, without spin–orbit coupling. The plasma frequency is Drude's, unscreened. All electrons are taken to have one mean free path λ, which isn't calculated. Correlations that make electrons heavier are left out.", "These are the figures of the magnetic order that is given, and can change much with that order."], "caution": "The crystal's structure or ground state is in some doubt; see the notes after the results.", "structure": {"cell": {"a": 2.792, "c": 27.94}, "sites": [["Pd", "3a", 0, 0, 0], ["Pt", "6c", 0, 0, 0.2523], ["Au", "3b", 0, 0, 0.5]], "relaxed_in": "r²SCAN", "starting_structure": "a calculated one from the Alexandria database"}, "values": {"plasma_frequency_eV": 6.48, "rms_fermi_velocity_1e5_m_per_s": 4.8, "resistivity_times_mean_free_path_1e-16_ohm_m2": 6.62, "lowest_plasma_frequency_eV": 5.27, "highest_plasma_frequency_eV": 7.0, "resistivity_times_mean_free_path_along_best_axis_1e-16_ohm_m2": 5.71, "resistivity_times_mean_free_path_along_worst_axis_1e-16_ohm_m2": 9.75, "spin_polarisation_of_current_percent": 0}, "ground_state": {"method": "r²SCAN", "program": "dft", "energy_above_hull_meV_per_atom": 59, "magnetic_order": "ferromagnetic", "kind_of_order_is_decided_in_this_method": false}, "notes_on_the_results": {"notes": ["The plasma frequency is 7.00 eV in the ab plane and 5.27 along c, with a root mean square of 6.48.", "The resistivity times λ is 5.71 × 10⁻¹⁶ Ω m² in the ab plane and 9.75 along c, with a harmonic mean of 6.62.", "The mean plasma frequency is 4.57 eV for the majority spin and 4.59 eV for the minority spin, which add in squares. In these sums the two spins have 0.31 and 0.78 states per eV and atom, with root-mean-square velocities of 6.33 and 4.02 × 10⁵ m/s. With one relaxation time, the current's spin polarisation is 0%.", "The remaining notes are on the crystal's structure and ground state.", "The magnetic order is undecided, since the lowest states are too close to rank with confidence. DFT often gives a metal weak moments that the real one lacks, so this one's may not be real.", "Spin–orbit coupling takes the ground state's largest spin moment from 0.41 to 0.21 μB."]}, "run_times": {"this_property": ["r²SCAN single point with band energies, 6 runs (4 atoms, 3,456 k-points, spin-polarised): from 11 s (bands at 140 k-points) to 25 s (bands at 532 k-points) on 16 vCPUs, summing to 1.7 min.", "BoltzTraP2, band interpolation and Boltzmann transport, 3 runs (4 atoms, 19 bands): from 35 s (338 irreducible k-points) to 38 s (140 irreducible k-points) on 4 vCPUs (AMD EPYC), summing to 1.8 min.", "Together these used 34 vCPU-minutes."]}}